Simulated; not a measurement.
{"formula": "LaVGe3", "space_group": "P6_3/mmc", "property": "phonon-limited electrical resistivity", "method": {"name": "An attempt at harmonic phonons and their coupling to the electrons by linear response in r²SCAN, without spin–orbit coupling, and then at the Boltzmann equation, whose result our own script scales to the converged plasma energy", "program": "dft", "known_error": "In our tests it gave 0.35 to 1.6 times the measured resistivities of 37 compounds, and typically 0.85 times."}, "notes": ["The remaining notes are on the crystal's structure and ground state.", "r²SCAN can give a metal moments that are too large, or that the real one lacks, and can choose the wrong order."], "caution": "Some of these results are doubtful; see the notes after them.", "structure": {"cell": {"a": 6.26, "c": 5.814}, "sites": [["La", "2c", "1/3", "2/3", 0.25], ["V", "2a", 0, 0, 0], ["Ge", "6h", 0.803, 0.606, 0.25]], "relaxed_in": "r²SCAN", "starting_structure": "a calculated one from the Materials Project"}, "values": {"resistivity_300K_microohm_cm": null}, "ground_state": {"method": "r²SCAN", "program": "dft", "energy_above_hull_meV_per_atom": 0, "magnetic_order": "antiferromagnetic"}, "notes_on_the_results": {"notes": ["No value is given. The ground state has moments, which a run in PBEsol didn't keep, and this calculation is of the crystal without them.", "The run for the linear response has 3.1 times as many states at the Fermi level as the ground state's, so its coupling could be that of another state. Relaxed again, its volume is 2.2% smaller and its cell's proportions change by 3%. The run's numbers follow all the same. They may be far off.", "The DFT code relaxed the crystal again in r²SCAN, where its volume is 2.2% smaller and its cell's proportions change by 3%. Linear response gave its harmonic phonons and their coupling to the electrons, on a mesh that stands for a supercell 11 Å wide. The electrons' smearing of 0.4 eV, with which the phonons were calculated, can hide a weak charge-density wave. For the sums over the Fermi surface, the phonons and their coupling were interpolated onto a much denser mesh.", "By the Boltzmann equation, phonons give a perfect crystal 58.6 μΩ cm at 300 K, as the inverse of its mean conductivity. It is 66.0 in the plane of a and b, and 47.8 along c.", "Carriers, in r²SCAN: a plasma energy of 2.68 eV, 0.38 states per eV per atom at the Fermi level, and a root mean square speed of 0.37 × 10⁶ m/s. The plasma energy is a root mean square over directions. It is 2.50 in the plane of a and b, and 3.02 along c.", "Scattering: λ = 0.38, and λ_tr = 0.39 with each collision counted by how much it turns the current. Half of λ_tr comes from phonons under 16.7 meV. The lifetime, by Drude's formula, is 11.6 fs.", "In μΩ cm, the resistivity is 1207 λ_tr over the square of the plasma energy in eV, times 0.95 for how fully 300 K excites the phonons, and times 0.95 for the rest: the current favours the states that scatter least, and the bands change within kT of the Fermi level. With only the temperature and the phonons' excitation changed, as in Ziman's formula, it rises by 0.367% per K at 300 K, and falls to 8.76 μΩ cm at 77 K, where that formula errs high. Half of the resistivity at 77 K comes from phonons under 14.1 meV.", "The mean free path, weighted by the current, is 5.36 nm. A square wire 8 nm wide along c, the best of three directions at right angles, would have 72.8 μΩ cm, if its walls scatter every electron diffusely. Wires in other directions may differ: in our two tests on cubic metals, they gave up to 7% more in NiAl, and about twice as much in ReO₃.", "By Drude's formula, the resistivity is scaled from the plasma energy on the Fermi surface's mesh to the converged one. The mean free path isn't scaled, and its change with the mesh isn't given. With an eighth of the points on the mesh for the Fermi surface, the resistivity comes out within 1%, and the wire's differs by 1%. The full mesh's density of states is within 3% of the converged one. The phonons' own mesh wasn't refined."]}, "run_times": {"this_property": ["r²SCAN single point, 2 runs (10 atoms): 6 s (4×4×4 k-mesh) and 12 s (576 k-points) on 4 vCPUs (AMD EPYC).", "r²SCAN relaxation (10 atoms, 252 k-points, 5 steps): 7 s on 16 vCPUs (AMD EPYC).", "r²SCAN DFPT electron–phonon coupling with its ground state, Boltzmann resistivity and Eliashberg equations (10 atoms, 6×6×6 k-mesh, 2×2×2 q-mesh, 16×16×16 fine k- and q-mesh): 9.4 min on 60 vCPUs (Intel Xeon).", "Together these used 9.5 vCPU-hours."]}}